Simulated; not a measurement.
{"subject": "Diffusion of one Ru adatom on bare C54-TiSi₂(001)", "series": ["Adatoms on bare C54-TiSi₂(001), in which the adatom changes", "Ru adatoms on bare faces of compounds and semiconductors, in which the substrate changes"], "substrate": "The cell has Ti₃₂Si₆₄ and one adatom, in 12.55 × 12.62 Å at 98°, and is 22.0 Å high. The slab was cut from the bulk crystal, with 4 atomic layers. The lowest 2 are held at the bulk's places. Its lattice constants are r²SCAN+rVV10's. This four-layer slab takes a slight (2×1) distortion, which is calculated and not a measured one. This clean face is only metastable. The clean slab was relaxed in each semilocal method, also from one random shake, which found nothing lower by over 0.02 eV.", "method": {"r²SCAN+rVV10": "Plane-wave PAW in the DFT code, with a cutoff of 450 eV (the middle of a smooth one), 3 × 3 k-points centred on Γ, Gaussian smearing of 0.15 eV extrapolated to zero, and a dipole correction. Sites and saddles were run without spin, unless a test of each found a lower magnetic state. Each site and saddle is converged to 0.03 eV/Å on DFT's own forces, and each saddle's DFT curvature along its path is negative or nearly zero, unless a doubt says otherwise. Forces had an SCF tolerance of 1e-6 eV an atom, which is looser than the default. Each energy had the default, and the program's search for lower electronic states.", "rev-vdW-DF2": "Converged in the same way in the same cell, with a cutoff of 420 eV. Its points began at r²SCAN+rVV10's, and it had no search of its own for other sites or paths.", "RPBE": "Converged in the same way in the same cell, with a cutoff of 420 eV. Its points began at r²SCAN+rVV10's, and it had no search of its own for other sites or paths.", "search": "The learned potential PET-MAD-S v1.6.0, corrected to this case's 86 r²SCAN+rVV10 points, proposed the structures. From 14 unlike places it found 5 sites and traced 10 paths between sites. Exchange with the surface's atoms isn't covered. Every energy here is DFT's, but which sites a saddle joins, and the stability of each point in other directions, rest on that corrected potential.", "left_out": "The energies have no zero-point or thermal part, and no spin–orbit coupling. The cell is neutral, and the surface has no defects but those named."}, "known_errors": ["Against 87 measured barriers on flat faces, mostly of metals, r²SCAN+rVV10's median error is 26% (0.08 eV), more often too high than too low, which misses our mark of 20%. Between cases that share an adatom or a substrate and differ by over 0.1 eV, it has the right order in 169 of 186 pairs, with a mean error of 47% of the mean difference. The measurements have errors too, and those of different laboratories sometimes differ severalfold. Only 9 of them aren't on metals (Ge(001), Si(001), TiO2(110), graphene), and there the median error is 31% (0.09 eV), or 26% in PBEsol.", "Against 26 measured adsorption energies of metal atoms, nearly all on metals, r²SCAN+rVV10's median error is 26% (0.53 eV; always guessing the measured median gives 15%), and it binds too strongly in 21. That misses our mark of 10%.", "A harder search from other starts, begun on another potential, was made for 19 random cases of this sort (4 slower ones, on the less symmetric faces above all, had not ended, and may do worse). It changed 1 of 18 barriers by over 0.03 eV (+0.12 eV), and 3 more had a value in only one of the searches. Rearranged structures are only met by chance, and it met one over 0.1 eV below the usual search's lowest in 4 of those cases. In one its lowest site was 0.1 eV (3%) lower.", "Thicker or wider slabs of this sort weren't tried with an adatom."], "meanings": "An adsorption energy is from the clean slab and the free atom, and is negative where the atom binds. A barrier for hopping is the highest saddle on the lowest route that was found from the adatom's lowest site to a copy of it, less that site's energy. A structure counts as rearranged, and not as a site, if an atom of the slab has left its place, or if the adatom lies over 2 Å below where it would touch the slab from above (by covalent radii).", "doubts": ["Some of these results are doubtful; see the notes after them."], "energies_eV": {"barrier for hopping, in the easiest direction": {"r²SCAN+rVV10": 0.499, "rev-vdW-DF2": 0.441, "RPBE": 0.488}, "barrier for hopping, in any other direction": {"r²SCAN+rVV10": 0.536, "rev-vdW-DF2": 0.497, "RPBE": 0.538}, "adsorption energy": {"r²SCAN+rVV10": -6.265, "rev-vdW-DF2": -6.751, "RPBE": -5.786}, "adsorption energy in the rearranged structure": {"r²SCAN+rVV10": -8.041}}, "agreement_between_methods": ["The barrier for hopping spans 0.058 eV among these 3 methods, or 12% of their mean size.", "The adsorption energy spans 0.965 eV among these 3 methods, or 15% of their mean size.", "They agree on the sign of each energy that more than one of them gives."], "routes_in_r²SCAN+rVV10": {"barrier for hopping, in the easiest direction": "On the corrected potential the route has 8 moves, of 0.7, 2.0, 0.8, 2.0, 0.7, 2.0, 0.8 and 2.0 Å, and advances by (-9.0, -3.1) Å.", "barrier for hopping, in any other direction": "On the corrected potential the route has 3 moves, of 0.7, 3.5 and 2.0 Å, and advances by (-3.6, 3.1) Å."}, "sites_and_saddles_in_r²SCAN+rVV10": {"lowest site": {"nearest_neighbours_A": "1 Si at 2.24, 1 Si at 2.25, 1 Ti at 2.40", "height_over_the_clean_slab's_outermost_atom_A": 1.47, "most_displaced_atom_of_the_slab": "Si, by 0.34 Å", "adatom's_Bader_charge_e": -1.39, "adatom's_Hirshfeld_moment_muB": 0.0, "change_in_the_work_function_eV": -0.12, "atoms_around_the_adatom_A": "Ru 0.00 0.00 0.00; Si -0.88 -1.40 -1.52; Si 1.41 0.93 -1.48; Ti -1.41 1.26 -1.49; Ti 1.90 -1.75 -1.53; Si 0.23 3.43 -1.53; Si -1.05 -0.03 -3.66; Si -3.40 -1.12 -1.56; Si 1.55 -0.48 -3.65; Si 3.86 0.14 -1.47"}, "saddle of the hop in the easiest direction": {"energy_over_the_lowest_site_eV": 0.499, "nearest_neighbours_A": "1 Si at 2.19, 1 Ti at 2.26", "height_over_the_clean_slab's_outermost_atom_A": 1.41, "most_displaced_atom_of_the_slab": "Si, by 0.76 Å", "adatom's_Bader_charge_e": -1.01, "adatom's_Hirshfeld_moment_muB": 0.0, "change_in_the_work_function_eV": 0.02, "adatom's_rough_share_of_the_motion_along_the_path": 0.7, "atoms_around_the_adatom_A": "Ru 0.00 0.00 0.00; Si 0.64 -1.53 -1.42; Ti -0.41 1.54 -1.60; Si -2.12 -0.45 -1.22; Si 2.18 0.82 -1.22; Si 0.05 0.17 -3.66; Ti -1.42 -3.17 -1.46; Ti 3.27 -1.63 -1.46; Si -3.23 2.09 -1.50"}, "saddle of the hop in another direction": {"energy_over_the_lowest_site_eV": 0.536, "nearest_neighbours_A": "1 Si at 2.21, 1 Ti at 2.29", "height_over_the_clean_slab's_outermost_atom_A": 1.27, "most_displaced_atom_of_the_slab": "Si, by 0.56 Å", "adatom's_Bader_charge_e": -1.01, "adatom's_Hirshfeld_moment_muB": 0.0, "change_in_the_work_function_eV": 0.06, "adatom's_rough_share_of_the_motion_along_the_path": 0.43, "atoms_around_the_adatom_A": "Ru 0.00 0.00 0.00; Si -1.20 -1.10 -1.49; Ti 1.21 1.39 -1.36; Si 1.85 -1.21 -1.12; Si -1.51 1.81 -1.04; Ti 0.08 -3.31 -1.35; Ti -1.24 0.60 -3.43; Si 1.54 0.03 -3.45; Ti -3.61 -0.15 -1.37; Si 0.16 3.80 -1.36; Si -0.32 -2.02 -3.50; Si 3.82 0.62 -1.38; Si -2.84 -2.79 -1.25"}, "other site 1": {"energy_over_the_lowest_site_eV": -0.008, "nearest_neighbours_A": "1 Si at 2.27, 1 Ti at 2.32, 1 Si at 2.33", "height_over_the_clean_slab's_outermost_atom_A": 1.5, "most_displaced_atom_of_the_slab": "Si, by 1.19 Å, with its neighbours 1 Si at 2.41, 2 Si at 2.42, 1 Ti at 2.51, 1 Ti at 2.65, 1 Si at 2.65, 1 Ti at 2.85, 1 Ti at 3.01 Å", "adatom's_Bader_charge_e": -1.1, "adatom's_Hirshfeld_moment_muB": 0.0, "change_in_the_work_function_eV": 0.1, "atoms_around_the_adatom_A": "Ru 0.00 0.00 0.00; Si 1.48 0.51 -1.64; Ti -0.62 -1.62 -1.54; Si -1.68 1.00 -1.27; Si 1.89 -1.59 -0.61; Ti 0.34 2.80 -1.58; Si -1.04 -0.50 -3.72; Si -3.36 -1.17 -1.59; Si 0.81 1.49 -3.72; Ti 1.74 -1.16 -3.59; Si 1.18 -3.55 -1.85; Si 3.20 2.21 -1.55"}, "other site 2": {"energy_over_the_lowest_site_eV": 0.014, "nearest_neighbours_A": "2 Si at 2.24, 1 Ti at 2.39", "height_over_the_clean_slab's_outermost_atom_A": 1.49, "most_displaced_atom_of_the_slab": "Si, by 0.31 Å", "adatom's_Bader_charge_e": -1.37, "adatom's_Hirshfeld_moment_muB": 0.0, "change_in_the_work_function_eV": -0.11, "atoms_around_the_adatom_A": "Ru 0.00 0.00 0.00; Si -1.41 -0.85 -1.52; Si 0.82 1.52 -1.43; Ti 1.37 -1.23 -1.53; Ti -1.99 1.77 -1.53; Si 3.37 0.68 -1.50; Si 1.07 0.00 -3.69; Si -0.19 -3.60 -1.58; Si -1.53 0.45 -3.65; Si -0.19 3.85 -1.50"}, "other site 3": {"energy_over_the_lowest_site_eV": 0.016, "nearest_neighbours_A": "1 Si at 2.24, 1 Si at 2.26, 1 Ti at 2.36", "height_over_the_clean_slab's_outermost_atom_A": 1.53, "most_displaced_atom_of_the_slab": "Si, by 0.27 Å", "adatom's_Bader_charge_e": -1.33, "adatom's_Hirshfeld_moment_muB": 0.0, "change_in_the_work_function_eV": -0.11, "atoms_around_the_adatom_A": "Ru 0.00 0.00 0.00; Si -1.63 -0.14 -1.53; Si 1.55 -0.86 -1.41; Ti 0.40 1.74 -1.55; Ti -0.52 -2.66 -1.59; Si -2.38 2.44 -1.57; Si 3.20 1.22 -1.62; Si 0.89 0.59 -3.72; Si -0.99 -1.38 -3.69"}, "rearranged structure": {"energy_over_the_lowest_site_eV": -1.776, "place": "beneath the surface", "nearest_neighbours_A": "1 Si at 2.31, 1 Si at 2.36, 1 Si at 2.37, 1 Si at 2.43, 1 Si at 2.61, 1 Ti at 2.81, 1 Ti at 2.84, 1 Ti at 3.11", "height_over_the_clean_slab's_outermost_atom_A": -0.34, "most_displaced_atom_of_the_slab": "Ti, by 1.38 Å, with its neighbours 1 Si at 2.40, 1 Si at 2.62, 1 Si at 2.64, 1 Si at 2.69, 1 Si at 2.72, 1 Ti at 2.72 Å", "adatom's_Bader_charge_e": -1.17, "adatom's_Hirshfeld_moment_muB": 0.0, "change_in_the_work_function_eV": 0.39, "atoms_around_the_adatom_A": "Ru 0.00 0.00 0.00; Si -1.34 0.17 -1.88; Si -0.60 -2.00 1.09; Si 2.28 0.60 0.25; Si 1.46 -0.59 -1.86; Si -2.52 -0.64 0.22; Ti 2.00 -1.95 0.37; Ti 0.64 2.08 -1.82; Ti -0.30 -2.56 -1.75; Si -0.57 3.37 0.16; Ti -2.91 2.05 0.17; Si -2.02 2.63 -1.98; Ti 2.51 3.09 0.20; Si -3.01 -1.99 -1.81; Si 0.19 -4.06 0.33; Si 3.24 1.66 -1.90; Si -0.31 1.07 -4.00"}}, "clean_surface": {"work_function_eV": {"r²SCAN+rVV10": 3.84, "rev-vdW-DF2": 4.03, "RPBE": 3.66}, "top_layer's_d_band_centre_from_the_Fermi_level_eV": {"r²SCAN+rVV10": {"Ti": 1.0}}}, "free_atom": {"moment_muB": {"r²SCAN+rVV10": 4.0, "rev-vdW-DF2": 4.0, "RPBE": 4.0}}, "notes_on_the_results": {"doubts": ["The search met a structure in which the atom has gone beneath the surface, or displaced or reacted with its atoms, and which is 1.78 eV lower in r²SCAN+rVV10. So any barriers are those of a metastable adatom, and the barrier to that structure, which wasn't calculated, may be lower.", "In r²SCAN+rVV10 a path between sites that is lower than the hop leads down into a rearranged structure, on the corrected potential. It wasn't counted as a hop, so the atom may well sink or react before it hops, and no rates are given.", "At the saddle of the hop in the easiest direction an atom far from the adatom has moved by 0.4 Å, so its energy probably depends on the cell's size.", "At the saddle of the hop in another direction an atom far from the adatom has moved by 0.4 Å, so its energy probably depends on the cell's size.", "At the rearranged structure an atom far from the adatom has moved by 0.5 Å, so its energy probably depends on the cell's size."]}, "run_times": ["r²SCAN+rVV10 relaxation of a clean slab (96 atoms): 609 s on 16 vCPUs (AMD EPYC).", "search for sites and paths on the learned potential PET-MAD-S v1.6.0 (97 atoms): 1,299 s on 8 vCPUs (Intel Xeon).", "r²SCAN+rVV10 single points that steer the search in the DFT code, 17 runs (97 atoms): 39 to 1,081 s each on 16 vCPUs (AMD EPYC, Intel Xeon).", "search for sites and paths on the learned potential PET-MAD-S v1.6.0, corrected to the DFT points so far, 6 runs (97 atoms): 426 to 2,925 s each on 8 vCPUs (AMD EPYC, Intel Xeon).", "search for sites and paths on the learned potential PET-MAD-S v1.6.0, corrected to the DFT points so far (97 atoms): 1,172 s on 16 vCPUs (AMD EPYC).", "r²SCAN+rVV10 points that settle a minimum, and its search for lower states, in the DFT code, 6 runs (97 atoms): 607 to 827 s each on 16 vCPUs (AMD EPYC).", "r²SCAN+rVV10 points that settle a saddle, and its search for lower states, in the DFT code, 6 runs (97 atoms): 831 to 1,831 s each on 16 vCPUs (AMD EPYC, Intel Xeon).", "r²SCAN+rVV10 single point of a clean slab, with the search for lower states, in the DFT code (96 atoms): 622 s on 16 vCPUs (AMD EPYC).", "r²SCAN+rVV10 states of a free atom in the DFT code (1 atoms): 40 s on 8 vCPUs (AMD EPYC).", "r²SCAN+rVV10 single points for the adatom's vibrations in the DFT code, 2 runs (97 atoms): 314 to 318 s each on 16 vCPUs (AMD EPYC, Intel Xeon).", "rev-vdW-DF2 relaxation of a clean slab, 2 runs (96 atoms): 63 to 347 s each on 16 vCPUs (AMD EPYC).", "rev-vdW-DF2 single point of a clean slab, with the search for lower states, in the DFT code (96 atoms): 359 s on 16 vCPUs (AMD EPYC).", "rev-vdW-DF2 states of a free atom in the DFT code (1 atoms): 24 s on 8 vCPUs (AMD EPYC).", "rev-vdW-DF2 points that settle a minimum, and its search for lower states, in the DFT code, 3 runs (97 atoms): 285 to 435 s each on 16 vCPUs (AMD EPYC, Intel Xeon).", "rev-vdW-DF2 points that settle a saddle, and its search for lower states, in the DFT code, 3 runs (97 atoms): 369 to 477 s each on 16 vCPUs (AMD EPYC).", "RPBE relaxation of a clean slab, 2 runs (96 atoms): 68 to 355 s each on 16 vCPUs (AMD EPYC).", "RPBE single point of a clean slab, with the search for lower states, in the DFT code (96 atoms): 402 s on 16 vCPUs (AMD EPYC).", "RPBE states of a free atom in the DFT code (1 atoms): 16 s on 8 vCPUs (AMD EPYC).", "RPBE points that settle a minimum, and its search for lower states, in the DFT code, 3 runs (97 atoms): 358 to 717 s each on 16 vCPUs (AMD EPYC, Intel Xeon).", "RPBE points that settle a saddle, and its search for lower states, in the DFT code, 3 runs (97 atoms): 286 to 850 s each on 16 vCPUs (AMD EPYC, Intel Xeon)."]}